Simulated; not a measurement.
{"formula": "C6H10N4O6", "space_group": "C2/c", "property": "Bader charges", "method": {"name": "r²SCAN+rVV10, with Bader's analysis of the density", "program": "our DFT code", "known_error": "In our tests on over 100 crystals, our DFT code's and VASP's mean charges of an element differed by 0.01 e in the median, and by about 0.3 e at most, in perchlorates, where our DFT code's match a calculation with all the electrons."}, "notes": ["Sites are numbered by element in the order of the structure's list, and are given only where an element's atoms differ by 0.05 e or more.", "A Bader charge is not an oxidation state: in a salt it's usually smaller, and in an alloy it also counts how the atoms share the space.", "Our own script averages the atoms' charges, and gives any maximum of the density on a bond between two like atoms of a non-metal or metalloid to those atoms.", "The remaining notes are on the crystal's structure and ground state.", "In a crystal of molecules, the gap in r²SCAN+rVV10 was typically 35 to 45% narrower than by G₀W₀ in our tests."], "structure": {"cell": {"a": 15.716, "b": 9.587, "c": 7.029, "beta": 114.22}, "sites": [["C", "4e", 0, 0.0396, 0.25], ["C", "4e", 0, 0.3301, 0.25], ["C", "8f", 0.0666, 0.2557, 0.4114], ["C", "8f", 0.0683, 0.1112, 0.4133], ["H", "4e", 0, 0.443, 0.25], ["H", "4e", 0, 0.9267, 0.25], ["H", "8f", 0.1217, 0.0552, 0.54], ["H", "8f", 0.1198, 0.34, 0.7118], ["H", "8f", 0.1423, 0.4337, 0.5387], ["H", "8f", 0.2006, 0.2817, 0.6336], ["O", "8f", 0.1119, 0.388, 0.9427], ["O", "8f", 0.1732, 0.1825, 0.0343], ["O", "8f", 0.2091, 0.3497, 0.2627], ["N", "8f", 0.1367, 0.3322, 0.5829], ["N", "8f", 0.1652, 0.3045, 0.081]], "relaxed_in": "r²SCAN+rVV10", "starting_structure": "a measured one from the Crystallography Open Database"}, "values": {"mean_charges_e": {"C": 0.1, "H": 0.35, "O": -0.58, "N": -0.16}, "charges_of_unlike_sites_e": {"C1": 0.0, "C2": 0.02, "C3": 0.27, "C4": 0.0, "H1": 0.11, "H2": 0.08, "H3": 0.11, "H4": 0.52, "H5": 0.51, "H6": 0.52, "O1": -0.62, "O2": -0.53, "O3": -0.58, "N1": -1.2, "N2": 0.89}, "mean_basin_volumes_Å3": {"C": 10.4, "H": 3.9, "O": 16.3, "N": 9.3}}, "ground_state": {"method": "r²SCAN+rVV10", "program": "our DFT code", "energy_above_hull_meV_per_atom": 442, "magnetic_order": "none"}, "notes_on_the_results": {"notes": ["The basins leave out 2% of the cell, where the density is under 0.001 electrons per bohr³."]}, "run_times": {"this_property": ["Our DFT code, r²SCAN+rVV10 single point with Bader charges (52 atoms, 80 k-points): 25 s on 16 vCPUs (AMD EPYC)."]}}